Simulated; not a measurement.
{"formula": "K3Sb2", "space_group": "C2/c", "property": "electric field gradients and quadrupole couplings", "method": {"name": "r²SCAN+rVV10", "program": "dft", "known_error": "In our tests on 74 crystals, 83 quadrupole couplings of various elements lay typically 10% from the measured ones, and within 25% four times in five, though small ones can be far off."}, "notes": ["The gradients are for atoms at rest. Vzz is the tensor's principal value of largest size. A coupling is the size of eQVzz/h, for the isotope's tabulated quadrupole moment Q (Stone, IAEA, INDC(NDS)-0833, 2021). A site's number counts its element's sites in the structure's order.", "Spin–orbit coupling is left out, which can move the gradients at and beside Sb. In our tests it moved some heavy elements' by next to nothing, and Bi's in Bi₂Se₃ by over half."], "structure": {"cell": {"a": 9.179, "b": 9.42, "c": 9.202, "beta": 105.82}, "sites": [["K", "4e", 0, 0.1599, 0.25], ["K", "8f", 0.2097, 0.4518, 0.9857], ["Sb", "8f", 0.0981, 0.2177, 0.6576]], "relaxed_in": "r²SCAN+rVV10", "starting_structure": "a calculated one, made by putting other elements into a structure from the Materials Project or the Crystallography Open Database and relaxing it with the learned potential PET-OMat"}, "values": {"sites": {"K1": {"Vzz_1e21_V_per_m2": -1.47, "asymmetry": 0.14, "isotope": "39K", "quadrupole_coupling_size_MHz": 2.14, "highest_NQR_line_MHz": 1.07}, "K2": {"Vzz_1e21_V_per_m2": 1.04, "asymmetry": 0.67, "isotope": "39K", "quadrupole_coupling_size_MHz": 1.52, "highest_NQR_line_MHz": 0.814}, "Sb": {"Vzz_1e21_V_per_m2": 27.3, "asymmetry": 0.22, "Vzz_axis": "towards a neighbouring Sb", "isotope": "121Sb", "quadrupole_coupling_size_MHz": 358, "highest_NQR_line_MHz": 106}}}, "ground_state": {"method": "r²SCAN+rVV10", "program": "dft", "energy_above_hull_meV_per_atom": 26, "magnetic_order": "none"}, "notes_on_the_results": {"notes": ["By Löwdin's projections, Sb's p orbital along the axis of Vzz holds 1.05 electrons, and the two across it 1.54 each on average. These counts move charge from anions to cations, so they compare only between sites with like neighbours, and to about 0.03 electron. In our tests such counts followed large changes of a gradient, but not always those of about 10%.", "At K1 and K2, a coarser mesh of k-points may change the gradient by up to a quarter, or by 0.04 × 10²¹ V/m² where it is small."]}, "run_times": {"this_property": ["r²SCAN+rVV10 single point with electric field gradients, 2 runs (10 atoms): 32 s (576 k-points) and 45 s (1,080 k-points) on 16 vCPUs (Intel Xeon).", "r²SCAN+rVV10 single point (10 atoms, 252 k-points): 10 s on 16 vCPUs (AMD EPYC).", "Together these used 23 vCPU-minutes."]}}